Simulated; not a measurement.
{"series": "A metal's adatom takes a ligand from the terrace and desorbs (the metal and its face: Nb on Nb(110); the element that it takes: Cl; the atoms of that element that it already has: 3; its other ligands, which are O atoms: 0)", "what_changes": "the atoms of that element on the cell's terrace", "about": "These values are gathered from the members' own records, and the series may have further members that aren't given here. A pair of members is compared in the methods that have both. The methods disagree on it if two put it in opposite orders, each by more than any stated margin, and it's otherwise too close to tell if one is within that margin. Signs are counted likewise. A percentage is null where the mean size is within the margin. Agreement between methods doesn't show that they're right.", "quantities": [{"quantity": "the barrier to the ligand's uptake, from the lowest earlier minimum, in eV", "methods_and_checks": ["Plane-wave PAW DFT on slabs in the DFT code, with no zero-point terms. A learned potential proposed the structures, r²SCAN+rVV10 converged them, and any other method is a single point on those. This sort of step hasn't been checked against measurements. In a related check of 14 measured bonds of H, O, Cl and I atoms to metals, r²SCAN+rVV10 overbound by a mean 12% (28% in the four with a halogen), where RPBE erred by 5%. RPBE has no dispersion term, so can put a state that dispersion binds, as it does a large adsorbed molecule, far too high. The methods' agreement is therefore also counted without it. Each member's path starts from just one arrangement. So a difference of several tenths of an eV, or as much as a barrier itself, may only reflect the side from which the ligand comes, or a missed path."], "members": [{"member": "1", "note": "Its own record lists a doubt. The barrier counts from before a move of 1.8 Å to the path's start, whose own saddle wasn't located. Its path ends 0.20 eV above the lowest adsorbed product found. ", "r²SCAN+rVV10": 0.44, "rev-vdW-DF2": 0.39, "RPBE": 0.4}, {"member": "4", "note": "Its own record lists a doubt. One of its adsorbed product's ligands still sits in a hollow of the terrace. The barrier's saddle is that of the approach across the terrace, with the new bond's atoms still 5.0 Å apart. The new bond forms over another saddle than the barrier's, which r²SCAN+rVV10 puts at +0.50 eV from the surface before the step.", "r²SCAN+rVV10": 0.72, "rev-vdW-DF2": 0.58, "RPBE": 0.51}, {"member": "6", "note": "Its own record lists a doubt. One of its adsorbed product's ligands still sits in a hollow of the terrace. The barrier's saddle is that of the approach across the terrace, with the new bond's atoms still 4.0 Å apart.", "r²SCAN+rVV10": 0.33, "rev-vdW-DF2": 0.26, "RPBE": 0.18}], "agreement": {"margin": 0.03, "all methods but RPBE": {"on_each_member's_sign": {"agree": 3, "disagree": 0}, "on_each_pair's_order": {"agree": 3, "disagree": 0}}, "all methods": {"on_each_member's_sign": {"agree": 3, "disagree": 0}, "on_each_pair's_order": {"agree": 3, "disagree": 0}}, "rev-vdW-DF2 against r²SCAN+rVV10": {"on_each_member's_sign": {"agree": 3, "disagree": 0}, "on_each_pair's_order": {"agree": 3, "disagree": 0}, "mean_difference": -0.0867, "mean_absolute_difference_as_percent_of_the_mean_size": 17.4, "mean_absolute_difference_in_changes_between_members_as_percent_of_their_mean_size": 23.1}, "RPBE against r²SCAN+rVV10": {"on_each_member's_sign": {"agree": 3, "disagree": 0}, "on_each_pair's_order": {"agree": 3, "disagree": 0}, "mean_difference": -0.133, "mean_absolute_difference_as_percent_of_the_mean_size": 26.8, "mean_absolute_difference_in_changes_between_members_as_percent_of_their_mean_size": 43.6}}}, {"quantity": "the reaction energy of the ligand's uptake, to the lowest adsorbed product found, in eV", "methods_and_checks": ["Plane-wave PAW DFT on slabs in the DFT code, with no zero-point terms. A learned potential proposed the structures, r²SCAN+rVV10 converged them, and any other method is a single point on those. This sort of step hasn't been checked against measurements. In a related check of 14 measured bonds of H, O, Cl and I atoms to metals, r²SCAN+rVV10 overbound by a mean 12% (28% in the four with a halogen), where RPBE erred by 5%. RPBE has no dispersion term, so can put a state that dispersion binds, as it does a large adsorbed molecule, far too high. The methods' agreement is therefore also counted without it."], "members": [{"member": "1", "note": "Its own record lists a doubt.", "r²SCAN+rVV10": 0.19, "rev-vdW-DF2": 0.16, "RPBE": 0.21}, {"member": "4", "note": "Its own record lists a doubt. One of its adsorbed product's ligands still sits in a hollow of the terrace.", "r²SCAN+rVV10": 0.19, "rev-vdW-DF2": 0.16, "RPBE": 0.19}, {"member": "6", "note": "Its own record lists a doubt. One of its adsorbed product's ligands still sits in a hollow of the terrace.", "r²SCAN+rVV10": -0.02, "rev-vdW-DF2": 0.0, "RPBE": -0.04}], "agreement": {"margin": 0.03, "all methods but RPBE": {"on_each_member's_sign": {"agree": 2, "disagree": 0, "too_close_to_tell": 1}, "on_each_pair's_order": {"agree": 2, "disagree": 0, "too_close_to_tell": 1}}, "all methods": {"on_each_member's_sign": {"agree": 2, "disagree": 0, "too_close_to_tell": 1}, "on_each_pair's_order": {"agree": 2, "disagree": 0, "too_close_to_tell": 1}}, "rev-vdW-DF2 against r²SCAN+rVV10": {"on_each_member's_sign": {"agree": 2, "disagree": 0, "too_close_to_tell": 1}, "on_each_pair's_order": {"agree": 2, "disagree": 0, "too_close_to_tell": 1}, "mean_difference": -0.0133, "mean_absolute_difference_as_percent_of_the_mean_size": 20.0, "mean_absolute_difference_in_changes_between_members_as_percent_of_their_mean_size": 23.8}, "RPBE against r²SCAN+rVV10": {"on_each_member's_sign": {"agree": 2, "disagree": 0, "too_close_to_tell": 1}, "on_each_pair's_order": {"agree": 2, "disagree": 0, "too_close_to_tell": 1}, "mean_difference": 0.0, "mean_absolute_difference_as_percent_of_the_mean_size": 10.0, "mean_absolute_difference_in_changes_between_members_as_percent_of_their_mean_size": 19.0}}}, {"quantity": "the desorption energy of the lowest adsorbed product found, in eV", "methods_and_checks": ["Plane-wave PAW DFT on slabs in the DFT code, with no zero-point terms. A learned potential proposed the structures, r²SCAN+rVV10 converged them, and any other method is a single point on those. This sort of step hasn't been checked against measurements. In a related check of 14 measured bonds of H, O, Cl and I atoms to metals, r²SCAN+rVV10 overbound by a mean 12% (28% in the four with a halogen), where RPBE erred by 5%. RPBE has no dispersion term, so can put a state that dispersion binds, as it does a large adsorbed molecule, far too high. The methods' agreement is therefore also counted without it."], "members": [{"member": "1", "note": "Its own record lists a doubt.", "r²SCAN+rVV10": 6.17, "rev-vdW-DF2": 5.55, "RPBE": 3.3}, {"member": "4", "note": "Its own record lists a doubt. One of its adsorbed product's ligands still sits in a hollow of the terrace.", "r²SCAN+rVV10": 5.83, "rev-vdW-DF2": 5.23, "RPBE": 2.88}, {"member": "6", "note": "Its own record lists a doubt. One of its adsorbed product's ligands still sits in a hollow of the terrace.", "r²SCAN+rVV10": 5.52, "rev-vdW-DF2": 4.89, "RPBE": 2.4}], "agreement": {"margin": 0.03, "all methods but RPBE": {"on_each_member's_sign": {"agree": 3, "disagree": 0}, "on_each_pair's_order": {"agree": 3, "disagree": 0}}, "all methods": {"on_each_member's_sign": {"agree": 3, "disagree": 0}, "on_each_pair's_order": {"agree": 3, "disagree": 0}}, "rev-vdW-DF2 against r²SCAN+rVV10": {"on_each_member's_sign": {"agree": 3, "disagree": 0}, "on_each_pair's_order": {"agree": 3, "disagree": 0}, "mean_difference": -0.617, "mean_absolute_difference_as_percent_of_the_mean_size": 10.6, "mean_absolute_difference_in_changes_between_members_as_percent_of_their_mean_size": 4.6}, "RPBE against r²SCAN+rVV10": {"on_each_member's_sign": {"agree": 3, "disagree": 0}, "on_each_pair's_order": {"agree": 3, "disagree": 0}, "mean_difference": -2.98, "mean_absolute_difference_as_percent_of_the_mean_size": 51.0, "mean_absolute_difference_in_changes_between_members_as_percent_of_their_mean_size": 38.5}}}, {"quantity": "the reaction energy, to the product in the gas, in eV", "methods_and_checks": ["Plane-wave PAW DFT on slabs in the DFT code, with no zero-point terms. A learned potential proposed the structures, r²SCAN+rVV10 converged them, and any other method is a single point on those. This sort of step hasn't been checked against measurements. In a related check of 14 measured bonds of H, O, Cl and I atoms to metals, r²SCAN+rVV10 overbound by a mean 12% (28% in the four with a halogen), where RPBE erred by 5%. RPBE has no dispersion term, so can put a state that dispersion binds, as it does a large adsorbed molecule, far too high. The methods' agreement is therefore also counted without it."], "members": [{"member": "1", "note": "Its own record lists a doubt.", "r²SCAN+rVV10": 6.36, "rev-vdW-DF2": 5.71, "RPBE": 3.52}, {"member": "4", "note": "Its own record lists a doubt. One of its adsorbed product's ligands still sits in a hollow of the terrace.", "r²SCAN+rVV10": 6.02, "rev-vdW-DF2": 5.39, "RPBE": 3.07}, {"member": "6", "note": "Its own record lists a doubt. One of its adsorbed product's ligands still sits in a hollow of the terrace.", "r²SCAN+rVV10": 5.5, "rev-vdW-DF2": 4.89, "RPBE": 2.37}], "agreement": {"margin": 0.03, "all methods but RPBE": {"on_each_member's_sign": {"agree": 3, "disagree": 0}, "on_each_pair's_order": {"agree": 3, "disagree": 0}}, "all methods": {"on_each_member's_sign": {"agree": 3, "disagree": 0}, "on_each_pair's_order": {"agree": 3, "disagree": 0}}, "rev-vdW-DF2 against r²SCAN+rVV10": {"on_each_member's_sign": {"agree": 3, "disagree": 0}, "on_each_pair's_order": {"agree": 3, "disagree": 0}, "mean_difference": -0.63, "mean_absolute_difference_as_percent_of_the_mean_size": 10.6, "mean_absolute_difference_in_changes_between_members_as_percent_of_their_mean_size": 4.7}, "RPBE against r²SCAN+rVV10": {"on_each_member's_sign": {"agree": 3, "disagree": 0}, "on_each_pair's_order": {"agree": 3, "disagree": 0}, "mean_difference": -2.97, "mean_absolute_difference_as_percent_of_the_mean_size": 49.9, "mean_absolute_difference_in_changes_between_members_as_percent_of_their_mean_size": 33.7}}}]}